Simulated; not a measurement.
{"formula": "Zr6PtGe2", "space_group": "P-62m", "property": "electric field gradients and quadrupole couplings", "method": {"name": "r²SCAN", "program": "dft", "known_error": "These runs use's own PAW data, which differ from the ground state's."}, "notes": ["The gradients are for atoms at rest. Vzz is the tensor's principal value of largest size. A coupling is the size of eQVzz/h, for the isotope's tabulated quadrupole moment Q (Stone, IAEA, INDC(NDS)-0833, 2021). A site's number counts its element's sites in the structure's order.", "Spin–orbit coupling is left out, which can move the gradients at and beside Pt. In our tests it moved some heavy elements' by next to nothing, and Bi's in Bi₂Se₃ by over half.", "We haven't compared a gradient at Pt with measurement, so the known error doesn't cover it."], "caution": "Some of these results are doubtful; see the notes after them.", "values": {"sites": {"Zr1": {"Vzz_1e21_V_per_m2": 2.47, "asymmetry": 0.28, "isotope": "91Zr", "quadrupole_coupling_size_MHz": 10.5, "highest_NQR_line_MHz": 3.11}, "Zr2": {"Vzz_1e21_V_per_m2": -2.77, "asymmetry": 0.54, "isotope": "91Zr", "quadrupole_coupling_size_MHz": 11.8, "highest_NQR_line_MHz": 3.36}, "Pt": {"Vzz_1e21_V_per_m2": 40.5, "asymmetry": 0.0, "Vzz_axis": "along c"}, "Ge": {"Vzz_1e21_V_per_m2": 4.99, "asymmetry": 0.0, "isotope": "73Ge", "quadrupole_coupling_size_MHz": 23.7, "highest_NQR_line_MHz": 3.94}}}, "structure": {"cell": {"a": 7.625, "c": 3.648}, "sites": [["Zr", "3f", 0.411, 0, 0], ["Zr", "3g", 0.7388, 0, 0.5], ["Pt", "1a", 0, 0, 0], ["Ge", "2d", "1/3", "2/3", 0.5]], "relaxed_in": "r²SCAN", "starting_structure": "a calculated one from the Alexandria database"}, "ground_state": {"method": "r²SCAN", "program": "dft", "energy_above_hull_meV_per_atom": 49, "magnetic_order": "none"}, "notes_on_the_results": {"notes": ["By Löwdin's projections in the DFT code, Pt's d orbitals hold 8.77 electrons, and dxy + dx²−y² − (dxz + dyz)/2 − dz² is +0.03, with z along the axis of Vzz. These counts move charge from anions to cations, so they compare only between sites with like neighbours, and to about 0.03 electron. A positive imbalance makes Vzz more positive, but uneven p orbitals, which aren't counted, often outweigh it.", "The gradient at Pt is what is left of large parts that cancel.", "At Zr1, Zr2 and Ge, a coarser mesh of k-points may change the gradient by up to a quarter, or by 0.04 × 10²¹ V/m² where it is small."]}, "run_times": {"this_property": ["r²SCAN single point with electric field gradients (9 atoms, 2,662 k-points): 84 s on 4 vCPUs (Intel Xeon).", "r²SCAN single point with electric field gradients on a coarser k-mesh as a check (9 atoms, 1,377 k-points): 98 s on 4 vCPUs (Intel Xeon).", "r²SCAN single point (9 atoms, 686 k-points): 36 s on 4 vCPUs (AMD EPYC).", "Together these used 15 vCPU-minutes."]}}